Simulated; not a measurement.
{"formula": "SrSnO3", "space_group": "Pnma", "property": "point defect", "of": {"defect": "Al on Sn's site"}, "method": {"name": "HSE06 supercell at one k-point, with the atoms held where r²SCAN left them after a search in PBEsol, and corrected for its size", "program": "VASP 6.6.1, with our DFT code for the band gap and the permittivities, and pydefect 0.10.1 for the correction", "known_error": "Only two deep acceptors' levels were checked, which were 0.06 and 0.13 eV deeper than measured; it binds localised holes less deeply than our study in r²SCAN, by up to 2 eV in the widest gaps."}, "notes": ["Charges from +3 to −1 were calculated, in a supercell of 80 atoms whose images lie 11.4 Å apart. There, at one mean-value k-point, away from Γ, VASP relaxed 15 defect structures with PBEsol, and then, with r²SCAN, the best at each charge that the defect held. A relaxation stops, often at its first step in the second functional, once it is predicted to gain under 4 meV more in the first or 8 meV in the second, and that gain is counted. One that runs out of steps may have up to 50 meV left. The size correction (after Kumagai and Oba) uses a static permittivity of 14.5 to 17.0 by axis.", "This Al has no valence electron left to give once the defect's charge is −1, so at +1 the further holes are on the host's atoms, some of which may have formed a new bond. Only the nearest neighbours are listed, so longer bonds may be left out.", "The remaining notes are on the crystal's structure and ground state.", "The gap in r²SCAN is typically 20 to 30% too narrow, by our tests."], "caution": "Some of these results are doubtful; see the notes after them.", "values": {"host_band_gap_eV": 3.53, "stable_charges": [2, 1, -1], "transition_levels": [{"charges": "+2/+1", "above_valence_band_eV": 0.28, "below_conduction_band_eV": 3.25}, {"charges": "+1/-1", "above_valence_band_eV": 0.94, "below_conduction_band_eV": 2.59}]}, "structure": {"cell": {"a": 5.73, "b": 8.087, "c": 5.721}, "sites": [["Sr", "4c", 0.0268, 0.25, 0.4944], ["Sn", "4a", 0, 0, 0], ["O", "4c", 0.4865, 0.25, 0.5673], ["O", "8d", 0.2178, 0.5354, 0.7174]], "relaxed_in": "r²SCAN", "starting_structure": "a measured one from the Crystallography Open Database"}, "ground_state": {"method": "r²SCAN", "program": "our DFT code", "energy_above_hull_meV_per_atom": 0, "magnetic_order": "none"}, "notes_on_the_results": {"notes": ["VASP then ran HSE06 on five of the defect's structures and on the perfect cell, with the atoms held. Those are the states that were stable in r²SCAN or might become so, and the hybrid hasn't tested any other charge. The valence-band top is the perfect cell's highest level, moved by r²SCAN's step from its k-point to the true top, and the gap of 3.5 eV is HSE06's by our DFT code. These values leave out spin–orbit coupling, which hardly changes the ground state's gap.", "As the Fermi level rises through the gap, the defect's charge goes from +2 to +1, then −1. (+2/+1) lies 0.28 eV above the valence-band top and 3.25 eV below the conduction-band bottom. (+1/−1) lies 0.94 eV above the valence-band top and 2.59 eV below the conduction-band bottom. It takes more than one electron at once (negative U), and there the charge 0 lies 0.19 eV higher.", "Counting from the valence-band top, the study from r²SCAN's energies, in the same gap, has (+2/0) unsettled at 0.65 eV; (0/−1) at 1.11 eV. That study's energy at a charge of 0 isn't plain r²SCAN's, whose self-interaction tends to spread a carrier. The trapped hole's energy is taken from its orbital, as calculated in the same structure without that carrier.", "At a charge of −1, it has 6 O at 1.97 Å, where Sn had 6 O at 2.06 Å. At a charge of +1, it has 6 O at 1.80 to 2.11 Å, where Sn had 6 O at 2.06 Å, and lies 0.3 Å off the site, and one O atom has moved 1.1 Å off its site. At a charge of +2, with one unpaired electron and 64% of the atoms' spin on three O, it has 6 O at 1.78 to 2.12 Å, where Sn had 6 O at 2.06 Å, and lies 0.3 Å off the site, and one O atom has moved 1.1 Å off its site.", "At a charge of +2, HSE06 leaves a force of 1.1 eV/Å, net of any in the perfect cell, on an atom, so that state might gain up to some tenths of an eV by relaxing. With self-interaction taken out, the study in r²SCAN traps a hole 1.11 eV from the valence-band top, at a charge of 0. Methods can differ by half an eV or more on such a carrier, even on one structure.", "That near the valence-band top, and at so high a charge, (+2/+1) may not lie in the gap at all, given the error of the correction for the cell's size.", "HSE06 often makes so wide a gap too narrow, by a few tenths of an eV or, in the widest, by over 2 eV, so levels may lie further from one edge or both than is given, and one just inside the true gap may be missed."]}, "run_times": {"this_property": ["Our DFT code, r²SCAN single point (20 atoms, 36 k-points): 25 s on 4 vCPUs (Intel Xeon Platinum 8259CL).", "Our DFT code, HSE06 single point (20 atoms, 32 k-points): 49 s on 16 vCPUs (AMD EPYC).", "Our DFT code, r²SCAN single point with band energies (20 atoms, 64 k-points, bands at 4 k-points): 11 s on 16 vCPUs (AMD EPYC).", "Our DFT code, r²SCAN DFPT Γ-point phonons, permittivity and Born charges with their ground state (20 atoms, 72 k-points, further k-points of its own for the field's response): 73 s on 16 vCPUs (Intel Xeon).", "pydefect, finite-size charge corrections, 26 runs: 2 to 3 s each on 4 vCPUs, summing to 61 s.", "Its runs, timed or not, include those on the perfect crystal, and the semilocal search for the defect's structures."]}}